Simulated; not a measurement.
{"formula": "TbIrGe2", "space_group": "Immm", "property": "surface energy and work function", "of": {"face": "(0 0 1)", "termination": "half a plane of Tb, with 2 Ge at 1.24 Å beneath it as cut"}, "method": {"name": "r²SCAN on a slab", "program": "our DFT code", "known_error": "In our r²SCAN tests, work functions were 0.2 eV too low on average and up to 0.7 (37 faces of 16 crystals), and five elements' mean surface energies within 21% of measurement; compounds' are untested."}, "notes": ["The surface stress is rough: in our test on one face of a metal, it went from 0.8 to 1.9 N/m with the mesh and the thickness.", "The cut leaves half of one plane on each side, and a face that ends in a whole plane can have very different values.", "The cut breaks 26.5 Tb–Ge (3.25 to 3.38 Å), 10.6 Tb–Ir (3.17 Å) and 5.3 Ge–Ge (2.47 to 2.49 Å) bonds per nm², for the two new faces together.", "The slab is bare and stoichiometric. A learned potential (PET-OMat) chose its cut and starting positions, from which r²SCAN relaxed it. A reconstruction may have been missed, and no other thickness was tried.", "The values leave out spin–orbit coupling.", "The remaining notes are on the crystal's structure and ground state.", "Tb is calculated as trivalent, with its 4f electrons held in the core, so their moment and levels are left out. Its PAW file is pslibrary's, regenerated with an added f projector that was set by agreement with VASP.", "The ground state's values with spin–orbit coupling are our DFT code's without it, plus the changes that VASP finds in r²SCAN, since our DFT code can't add it with our PAW files that hold 4f electrons in the core."], "structure": {"cell": {"a": 4.27, "b": 8.844, "c": 16.072}, "sites": [["Tb", "4g", 0, 0.2397, 0], ["Tb", "4i", 0, 0, 0.206], ["Ir", "8l", 0, 0.2484, 0.3547], ["Ge", "4i", 0, 0, 0.4225], ["Ge", "4j", 0.5, 0, 0.0767], ["Ge", "8l", 0, 0.3458, 0.201]], "relaxed_in": "r²SCAN", "starting_structure": "a measured one from the Crystallography Open Database", "slab": {"atoms": 64, "thickness_A": 16.1, "surface_cell": {"a": 8.54, "b": 8.84, "gamma": 90.0}}}, "values": {"surface_energy_J_per_m2": 1.32, "work_function_eV": 2.78, "tensile_surface_stress_averaged_over_directions_N_per_m": -0.8, "outer_atoms_move_out_from_slab_middle_A": {"Tb": -0.42}}, "ground_state": {"method": "r²SCAN", "program": "our DFT code", "energy_above_hull_meV_per_atom": 0, "magnetic_order_without_4f_moments": "none"}, "notes_on_the_results": {"notes": ["Another cut of this face gives 1.36 J/m², as the mean of its two sides."]}, "run_times": {"this_property": ["The learned potential PET-OMat, first guess at the structure, which DFT may not use (16 atoms): 8 s on 4 vCPUs (AMD EPYC).", "The learned potential PET-OMat, screening and relaxations of candidate slabs, 3 runs (at most 112 atoms): from 39 s (1 face) to 6.9 min (14 faces) on 16 vCPUs (AMD EPYC), summing to 8.5 min.", "Our DFT code, r²SCAN relaxation in a fixed cell, 4 runs (cell with vacuum): from 47 s (32 atoms, 45 k-points, 5 steps) to 3.5 min (64 atoms, 25 k-points, 6 steps) on 16 vCPUs, summing to 7.8 min.", "Our DFT code, r²SCAN single point, 8 runs: from 47 s (32 atoms, 91 k-points, cell with vacuum) to 2.5 min (16 atoms, 868 k-points) on 16 vCPUs, summing to 12 min.", "Together these used 7.5 vCPU-hours.", "These runs were for 4 cuts of its faces together."]}}